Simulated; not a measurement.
{"formula": "KBe2(BO3)F2", "space_group": "R32", "property": "orbital make-up of the electronic states", "method": {"name": "r²SCAN, with Löwdin's projections of the states", "program": "our DFT code", "known_error": "In our tests on 61 crystals, our DFT code and VASP agreed within 0.05 eV on a centre and 1 point on a share nine times in ten, but another choice of orbitals often changes a share by 10 to 60% of itself, and typically moves a centre by 0.1 eV, or by 0.3 for an early metal's d and 0.7 for a metal's p."}, "notes": ["Our DFT code projects the states on free atoms' orbitals, made orthogonal by Löwdin's method, and our own script averages over energy, so counts and shares are approximate.", "A shell's centre is the mean energy of the middle 80% of its filled states, over all its element's atoms, and its marks are the means around their 10% and 90% points. Its count includes its share of the bonds, so a formally empty shell has one too.", "What a shell has below the lowest energy that is counted, as in the 2s bands of N, O and F, is left out, so its count can be short.", "Energies are from the valence-band top, and states are counted down to −12 eV, or −17 for K 3p. A shell may have gaps between its marks, so its centre is a mean and needn't be a level. Weight in a distant band can pull a mark far out, and the centre too.", "The shares of the highest filled and the lowest empty state are means over any states that are degenerate with them. Those within 0.3 eV can differ, since a flatter band nearby can outweigh that state.", "The remaining notes are on the crystal's structure and ground state.", "The gap in r²SCAN is typically 20 to 30% too narrow, by our tests."], "caution": "Some of these results are doubtful; see the notes after them.", "values": {"filled_shells": {"K 3p": {"electrons_per_atom": 6.0, "centre_eV": -9.96, "lower_mark_eV": -10.1, "upper_mark_eV": -9.9}, "B 2p": {"electrons_per_atom": 1.1, "centre_eV": -4.01, "lower_mark_eV": -5.7, "upper_mark_eV": -1.5}, "O 2p": {"electrons_per_atom": 5.0, "centre_eV": -2.63, "lower_mark_eV": -5.9, "upper_mark_eV": -0.3}, "F 2p": {"electrons_per_atom": 5.7, "centre_eV": -1.74, "lower_mark_eV": -3.1, "upper_mark_eV": -0.7}}, "shares_within_0.3_eV_of_the_valence_band_top_percent": {"O 2p": 76, "F 2p": 22, "the rest": 2}, "shares_within_0.3_eV_of_the_conduction_band_bottom_percent": {"O 2p": 1, "F 2p": 1, "the rest": 99}, "shares_of_the_highest_filled_state_percent": {"O 2p": 88, "F 2p": 10, "the rest": 1}, "shares_of_the_lowest_empty_state_percent": {"the rest": 100}}, "structure": {"cell": {"a": 4.425, "c": 18.535}, "sites": [["K", "3a", 0, 0, 0], ["Be", "6c", 0, 0, 0.1976], ["B", "3b", 0, 0, 0.5], ["O", "9e", 0.6906, 0, 0.5], ["F", "6c", 0, 0, 0.2797]], "relaxed_in": "r²SCAN", "starting_structure": "a measured one from the Crystallography Open Database"}, "ground_state": {"method": "r²SCAN", "program": "our DFT code", "energy_above_hull_meV_per_atom": 0, "magnetic_order": "none"}, "notes_on_the_results": {"notes": ["The highest energy at which K 3p holds most of the states is −9.85 eV, and the next band begins 3.35 eV above that.", "The rest of the states lies in shells that aren't named, such as most elements' outer s, or in no orbital, as between the atoms. At the conduction-band bottom it is so large that the named shells are a poor description. Most metals' empty p shells aren't projected on, so their neighbours' counts and shares take in part of that weight."]}, "run_times": {"this_property": ["Our DFT code, r²SCAN single point with density of states (9 atoms, 7×7×7 k-mesh, 15×15×15 k-mesh for the density of states): 14 s on 16 vCPUs (AMD EPYC)."]}}